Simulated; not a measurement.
{"formula": "K2TlScF6", "space_group": "R-3", "property": "electric field gradients and quadrupole couplings", "method": {"name": "r²SCAN", "program": "dft", "known_error": "In our tests on 74 crystals, 83 quadrupole couplings of various elements lay typically 10% from the measured ones, and within 25% four times in five, though small ones can be far off."}, "notes": ["The gradients are for atoms at rest. Vzz is the tensor's principal value of largest size. A coupling is the size of eQVzz/h, for the isotope's tabulated quadrupole moment Q (Stone, IAEA, INDC(NDS)-0833, 2021).", "Spin–orbit coupling is left out, which can move the gradients at and beside Tl. In our tests it moved some heavy elements' by next to nothing, and Bi's in Bi₂Se₃ by over half.", "We haven't compared a gradient at Tl with measurement, so the known error doesn't cover it.", "The remaining notes are on the crystal's structure and ground state.", "The gap of a halide in r²SCAN is typically 25 to 35% too narrow, by our tests.", "With spin–orbit coupling a gap in r²SCAN is usually too narrow, so it needn't be nearer the real one than the gap without."], "structure": {"cell": {"a": 6.513, "c": 15.04}, "sites": [["K", "6c", 0, 0, 0.2678], ["Tl", "3a", 0, 0, 0], ["Sc", "3b", 0, 0, 0.5], ["F", "18f", 0.0254, 0.263, 0.579]], "relaxed_in": "r²SCAN", "starting_structure": "a calculated one from the Alexandria database"}, "values": {"sites": {"K": {"Vzz_1e21_V_per_m2": 1.7, "asymmetry": 0.0, "isotope": "39K", "quadrupole_coupling_size_MHz": 2.47, "highest_NQR_line_MHz": 1.24}, "Tl": {"Vzz_1e21_V_per_m2": 6.49, "asymmetry": 0.0}, "Sc": {"Vzz_1e21_V_per_m2": -0.39, "asymmetry": 0.0, "Vzz_axis": "along c", "isotope": "45Sc", "quadrupole_coupling_size_MHz": 2.07, "highest_NQR_line_MHz": 0.444}, "F": {"Vzz_1e21_V_per_m2": 2.41, "asymmetry": 0.14}}}, "ground_state": {"method": "r²SCAN", "program": "dft", "energy_above_hull_meV_per_atom": 23, "magnetic_order": "none"}, "run_times": {"this_property": ["r²SCAN single point with electric field gradients (10 atoms, 6×6×6 k-mesh): 12 s on 4 vCPUs (Intel Xeon)."]}}